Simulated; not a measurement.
{"formula": "Ta2BeP", "space_group": "P2_1/m", "property": "relaxed structure and formation energy", "method": {"name": "r²SCAN", "program": "dft", "known_error": "On compounds other than oxides and halides in our tests, it missed measured formation enthalpies by 0.06 eV per atom and volumes by 1.6% on average. Its competing phases and elements may have used any of our builds. Put on one zero, their energies agreed within 0.13 meV per atom in nine of ten, but about one magnetic run in fifty ended in another state."}, "notes": ["A learned potential took the relaxation's first steps, and DFT finished it. No distortion of lower symmetry was looked for, except any that an order of spins or orbitals brings, so the crystal may be unstable against one.", "The values with spin–orbit coupling rest on a further run, with no atom moved. All the others leave it out.", "The hull is built from a list of measured and predicted phases of these elements, in the same method. Most of those were relaxed by a learned potential and then loosely by DFT, which in a few left the potential's cell as it was.", "In our tests the cohesive energies of 22 transition metals missed by 0.4 eV per atom on average, and a compound carries its elements' errors in proportion.", "The states at the Fermi level are averaged over about 0.1 eV.", "A label such as Ta1 counts that element's sites, in the structure's order.", "The formation energy is relative to bcc Ta, hcp Be and black P (measured enthalpies usually start from red P or else from white P, which lies higher).", "Our list of phases has no other structure of this formula, so none was compared."], "structure": {"cell": {"a": 4.853, "b": 3.441, "c": 6.833, "beta": 110.44}, "sites": [["Ta", "2e", 0.2029, 0.25, 0.4295], ["Ta", "2e", 0.2068, 0.25, 0.9245], ["Be", "2e", 0.6459, 0.25, 0.2857], ["P", "2e", 0.6367, 0.25, 0.7831]], "relaxed_in": "r²SCAN", "before_relaxation": {"source": "a calculated one from the Alexandria database", "space_group": "P2_1/m", "cell": {"a": 4.875, "b": 3.458, "c": 6.875, "beta": 110.45}, "sites": [["Ta", "2e", 0.2021, 0.25, 0.4302], ["Ta", "2e", 0.2077, 0.25, 0.9243], ["Be", "2e", 0.6459, 0.25, 0.2855], ["P", "2e", 0.637, 0.25, 0.7828]]}}, "values": {"formation_energy_eV_per_atom": -0.708, "energy_above_hull_meV_per_atom": 0, "cohesive_energy_eV_per_atom": 6.48, "band_gap_eV": 0.0, "states_at_fermi_level_per_eV_per_atom": 0.42, "unenhanced_sommerfeld_coefficient_mJ_per_K2_per_mol_of_atoms": 0.99, "density_g_per_cm3": 12.48, "volume_Å3_per_atom": 13.36, "magnetic_order": "none", "formation_energy_with_spin_orbit_eV_per_atom": -0.708, "band_gap_with_spin_orbit_eV": 0.0, "states_at_fermi_level_with_spin_orbit_per_eV_per_atom": 0.42, "dimensions_of_bonding": 3, "is_polar": false, "nearest_neighbours_Å": {"Be–P": 2.15, "Ta–Be": 2.5}, "neighbours": {"Ta1": "4 Be (2 at 2.51, 1 at 2.53 and 1 at 2.66 Å), 3 P (2 at 2.54 and 1 at 2.59 Å) and 10 Ta at 3.02 to 3.46 Å", "Ta2": "3 Be (2 at 2.50 and 1 at 2.64 Å), 4 P (2 at 2.54 and 2 at 2.59 Å) and 10 Ta at 3.07 to 3.46 Å", "Be": "2 P at 2.15 Å (106° apart) and 7 Ta at 2.50 to 2.66 Å", "P": "2 Be at 2.15 Å (106° apart) and 7 Ta (4 at 2.54 and 3 at 2.59 Å)"}, "shortest_distances_of_other_pairs_Å": {"Be–Be": 3.44}, "lowest_mixture_of_other_formulas": [{"formula": "Ta2P", "space_group": "Pnnm", "share_of_atoms": 0.5, "formation_energy_eV_per_atom": -0.817, "structure_is_from": "the Materials Project"}, {"formula": "TaBe3", "space_group": "R-3m", "share_of_atoms": 0.333, "formation_energy_eV_per_atom": -0.264, "structure_is_from": "the Materials Project"}, {"formula": "TaP", "space_group": "I4_1md", "share_of_atoms": 0.167, "formation_energy_eV_per_atom": -1.028, "structure_is_from": "the Materials Project"}], "energy_above_that_mixture_meV_per_atom": -40}, "notes_on_the_results": {"notes": ["Through its 3 P, Ta1 shares edges with 3 Ta, and corners with 12 Ta (Ta–P–Ta 73 to 147°). Through its 4 P, Ta2 shares edges with 5 Ta, and corners with 14 Ta (Ta–P–Ta 73 to 147°). That count leaves out Be.", "The relaxed crystal is itself among the listed phases, one from Alexandria.", "No lower state came from starting with parallel spins."]}, "run_times": {"relaxation_and_ground_state": ["The learned potential PET-MAD, first guess at the structure, which DFT may not use (8 atoms): 10 s on 4 vCPUs (Intel Xeon).", "r²SCAN single point, 4 runs (8 atoms): from 5 s (288 k-points, light settings) to 7 s (288 k-points, spin-polarised, light settings) on 4 vCPUs (AMD EPYC), summing to 25 s.", "r²SCAN single point (8 atoms, 864 k-points): 9 s on 16 vCPUs (Intel Xeon).", "r²SCAN relaxation, 2 runs (8 atoms): 8 s (864 k-points, 3 steps) and 11 s (336 k-points, 6 steps) on 16 vCPUs.", "r²SCAN single point with band energies (8 atoms, 420 k-points, bands at 551 k-points): 13 s on 16 vCPUs (Intel Xeon).", "r²SCAN single point with density of states (8 atoms, 200 k-points, 1,600-point k-mesh for the density of states): 7 s on 16 vCPUs (Intel Xeon).", "r²SCAN+SOC single point with density of states (8 atoms, 200 k-points, 1,600-point k-mesh for the density of states): 13 s on 16 vCPUs (AMD EPYC).", "Together these used 19 vCPU-minutes."]}}